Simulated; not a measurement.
{"formula": "Sr4NiO6", "space_group": "R-3c", "property": "surface energy and band edges", "of": {"face": "(0 1 -1 2)", "terminations": ["half a plane of O, with Sr at 0.41 Å beneath it as cut", "half a plane of O, with O at 0.62 Å and 2 Sr at 1.38 Å beneath it as cut"]}, "method": {"name": "r²SCAN+U (U = 2.4 eV on Ni) on a slab", "program": "dft"}, "notes": ["The cut leaves half of one plane on each side, and a face that ends in a whole plane can have very different values.", "The cut breaks 23.1 Sr–O (2.43 to 2.70 Å) and 4.6 Ni–O (1.95 Å) bonds per nm², for the two new faces together.", "The slab's two sides differ, so its energy and stress are their means, and any pair of numbers is in the order of the terminations.", "With a U, the d or f electrons at a face may have several states, and no other was sought.", "The slab is bare and stoichiometric. A learned potential (PET-OMat) chose its cut.", "The remaining notes are on the crystal's structure and ground state.", "In a compound of low-spin Fe, Co or Ni without moments, the gap in r²SCAN+U can be too wide as well as too narrow."], "caution": "Some of these results are doubtful; see the notes after them.", "values": {"mean_surface_energy_J_per_m2": null, "ionisation_energy_eV": null, "electron_affinity_eV": null}, "structure": {"cell": {"a": 9.574, "c": 11.827}, "sites": [["Sr", "6a", 0, 0, 0.25], ["Sr", "18e", 0.3717, 0, 0.25], ["Ni", "6b", 0, 0, 0], ["O", "36f", 0.0244, 0.1775, 0.4051]], "relaxed_in": "r²SCAN+U (U = 2.4 eV on Ni)", "starting_structure": "a guess, made by putting other elements into another crystal's structure, and relaxing or resizing it with learned potentials", "slab": {"atoms": 110, "thickness_A": 24.1, "surface_cell": {"a": 6.79, "b": 9.57, "gamma": 90.0}}}, "ground_state": {"method": "r²SCAN+U", "program": "dft", "energy_above_hull_meV_per_atom": 18, "magnetic_order": "none"}, "notes_on_the_results": {"notes": ["As cut, the slab has an electric field inside, from a polar cut or from charge that passes between its sides, and it wasn't relaxed. Another termination of this face needn't have one. Such a field tilts a slab's levels, and makes its energy depend on its thickness. So its figures are unreliable, and none is given as a value."], "on_the_method": {"known_error": "None applies, since it gives no value."}}, "run_times": {"this_property": ["The learned potential PET-OMat, first guess at the structure, which DFT may not use (22 atoms): 8 s on 4 vCPUs (AMD EPYC).", "The learned potential PET-OMat, screening and relaxations of candidate slabs, 4 runs: from 54 s (at most 128 atoms, 1 face) to 3.9 min (at most 128 atoms, 12 faces) on 16 vCPUs (Intel Xeon), summing to 8.9 min.", "r²SCAN+U relaxation in a fixed cell, 7 runs (cell with vacuum): from 28 s (66 atoms, 6 k-points, 5 steps) to 5.4 min (132 atoms, 18 k-points, 6 steps) on 16 vCPUs (AMD EPYC), summing to 15 min.", "r²SCAN+U single point, 16 runs: from 16 s (66 atoms, 4 k-points, cell with vacuum) to 11 min (110 atoms, 48 k-points, cell with vacuum) on 16 vCPUs (AMD EPYC), summing to 37 min.", "r²SCAN+U single point, 3 runs (22 atoms): from 19 s (36 k-points) to 26 s (45 k-points) on 4 vCPUs (AMD EPYC), summing to 66 s.", "r²SCAN+U single point with band energies, 3 runs (bands at 17 k-points, cell with vacuum): from 89 s (110 atoms, 9 k-points) to 7.0 min (132 atoms, 32 k-points) on 16 vCPUs (AMD EPYC), summing to 11 min.", "r²SCAN+U single point with band energies, 2 runs (22 atoms, bands at 1 k-point): 12 s (3×3×3 k-mesh) and 14 s (32 k-points) on 4 vCPUs (AMD EPYC).", "HSE06 single point with band energies (22 atoms, 32 k-points, bands at 1 k-point): 29 s on 16 vCPUs (AMD EPYC).", "HSE06 single point, 3 runs (cell with vacuum): from 62 s (66 atoms, 4 k-points) to 8.1 min (88 atoms, 6 k-points) on 16 vCPUs (AMD EPYC), summing to 11 min.", "Together these used 22 vCPU-hours.", "These runs were for 6 cuts of its faces together."]}}